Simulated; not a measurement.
{"formula": "HfTaNb2C4", "space_group": "P2/m", "property": "plasma frequency and Fermi velocity", "method": {"name": "r²SCAN", "program": "The DFT code and BoltzTraP2 26.3.1", "known_error": "In our tests on 28 metals, its plasma frequencies missed the measured ones by 13% in the median and were mostly too high, most of all in the magnets Fe and FeSn, at 1.7 and 2.6 times the measured."}, "notes": ["BoltzTraP2 interpolated the bands from 12630 irreducible k-points. The sums over the Fermi surface are at 300 K, without spin–orbit coupling. The plasma frequency is Drude's, unscreened. All electrons are taken to have one mean free path λ, which isn't calculated. Correlations that make electrons heavier are left out."], "structure": {"cell": {"a": 5.524, "b": 3.188, "c": 5.529, "beta": 109.35}, "sites": [["Hf", "1a", 0, 0, 0], ["Ta", "1e", 0.5, 0.5, 0], ["Nb", "1f", 0, 0.5, 0.5], ["Nb", "1g", 0.5, 0, 0.5], ["C", "2m", 0.2549, 0, 0.7512], ["C", "2n", 0.2554, 0.5, 0.2523]], "relaxed_in": "r²SCAN", "starting_structure": "a calculated one from the Alexandria database"}, "values": {"plasma_frequency_eV": 5.94, "rms_fermi_velocity_1e5_m_per_s": 7.03, "resistivity_times_mean_free_path_1e-16_ohm_m2": 10.2, "lowest_plasma_frequency_eV": 5.67, "highest_plasma_frequency_eV": 6.11, "resistivity_times_mean_free_path_along_best_axis_1e-16_ohm_m2": 9.61, "resistivity_times_mean_free_path_along_worst_axis_1e-16_ohm_m2": 11.0}, "ground_state": {"method": "r²SCAN", "program": "dft", "energy_above_hull_meV_per_atom": 10, "magnetic_order": "none"}, "notes_on_the_results": {"notes": ["The plasma frequency is 6.11 eV at 3° from a, 6.03 along b and 5.67 at 3° from the normal to the ab plane, with a root mean square of 5.94. On their own k-mesh, these sums have 0.31 states per eV and atom at the Fermi level.", "The resistivity times λ is 9.61 × 10⁻¹⁶ Ω m² at 5° from a, 10.2 along b and 11.0 at 5° from the normal to the ab plane, with a harmonic mean of 10.2."]}, "run_times": {"this_property": ["r²SCAN single point with band energies, 15 runs (8 atoms, 432 k-points): from 14 s (bands at 320 k-points) to 49 s (bands at 2,316 k-points) on 16 vCPUs (Intel Xeon), summing to 6.2 min.", "BoltzTraP2, band interpolation and Boltzmann transport, 3 runs (8 atoms, 4 bands): from 8 s (225 irreducible k-points) to 14 s (1,616 irreducible k-points) on 4 vCPUs (Intel Xeon), summing to 31 s.", "BoltzTraP2, band interpolation and Boltzmann transport, 2 runs (8 atoms, 4 bands): 54 s (4,631 irreducible k-points) and 12 min (12,630 irreducible k-points) on 32 vCPUs.", "Together these used 8.3 vCPU-hours."]}}